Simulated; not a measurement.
{"formula": "Rb2NaAl6F21", "space_group": "C2", "property": "point defect", "of": {"defect": "V on Al's site", "site": ["Al", "4c", 0.1867, 0.2154, 0.31]}, "method": {"name": "r²SCAN supercell at one k-point, searched from several starting structures in PBEsol, relaxed in VASP, given its energies by single points in our DFT code, corrected for its size, and set against HSE06's band edges", "program": "VASP 6.6.1 for the supercells' structures, with our DFT code for their energies, our DFT code for the band edges and the permittivity, and pydefect 0.10.1 for the correction", "known_error": "Twenty-nine levels of Ti to Cu, nearly all in tetrahedral semiconductors, were 0.2 eV from measured ones on average, but both in gaps of over 3.5 eV were 0.8 too high; formation energies were 0.5 eV off for Schottky and Frenkel pairs, nearly all in halides, and a like calculation of neutral oxygen vacancies was 0.8 eV off. All those tests but the oxygen vacancies' had VASP's energies for the supercells, and not our DFT code's. The cells weren't relaxed again in our DFT code, which would usually change the energies only slightly. A capture's relaxation and emission peak are more sensitive to that."}, "notes": ["The remaining notes are on the crystal's structure and ground state.", "The gap of a halide in r²SCAN is typically 25 to 35% too narrow, by our tests."], "caution": "Some of these results are doubtful; see the notes after them.", "values": {"host_band_gap_eV": 9.56, "stable_charges": [2, 1, 0, -1], "transition_levels": [{"charges": "+2/+1", "above_valence_band_eV": 1.45, "below_conduction_band_eV": 8.11}, {"charges": "+1/0", "above_valence_band_eV": 3.84, "below_conduction_band_eV": 5.72}, {"charges": "0/-1", "above_valence_band_eV": 6.89, "below_conduction_band_eV": 2.68}], "formation_energy_with_fermi_level_at_valence_band_top_eV": {"+2": -5.07, "+1": -3.62, "0": 0.22, "-1": 7.11}, "formation_energy_with_fermi_level_in_mid_gap_eV": 0.22, "growth_for_these_energies": {"favours_the_defect": "most", "chemical_potentials_from_elements_at_0_K_eV": {"V": -2.12, "Al": -4.44}, "in_equilibrium_with": ["solid Rb₂NaAl₃F₁₂ from the Materials Project", "solid Rb₂NaV₃F₁₂ from OQMD"]}, "unpaired_electrons": {"+2": 0, "+1": 1, "0": 2, "-1": 3}, "capture_of_a_carrier": {"charge_before": 1, "captures": "electron", "zero_phonon_line_eV": 5.72, "relaxation_energy_eV": null, "mean_phonon_energy_meV": null, "huang_rhys_factor": null, "classical_barrier_to_nonradiative_capture_eV": null, "emission_peak_if_radiative_eV": null, "emission_width_at_300_K_eV": null}}, "structure": {"cell": {"a": 12.044, "b": 6.975, "c": 10.149, "beta": 113.2}, "sites": [["Rb", "4c", 0.1368, 0, 0.9067], ["Na", "2a", 0, 0.4787, 0], ["Al", "4c", 0.0635, 0.4651, 0.6909], ["Al", "4c", 0.1867, 0.2154, 0.31], ["Al", "4c", 0.1867, 0.716, 0.307], ["F", "2b", 0, 0.5127, 0.5], ["F", "4c", 0.0347, 0.6489, 0.2861], ["F", "4c", 0.0526, 0.2839, 0.3397], ["F", "4c", 0.1075, 0.2239, 0.1252], ["F", "4c", 0.1231, 0.4222, 0.8757], ["F", "4c", 0.1402, 0.717, 0.12], ["F", "4c", 0.1454, 0.9647, 0.3118], ["F", "4c", 0.1603, 0.2833, 0.6641], ["F", "4c", 0.1754, 0.6495, 0.712], ["F", "4c", 0.2308, 0.4656, 0.3133], ["F", "4c", 0.2305, 0.7045, 0.4989]], "relaxed_in": "r²SCAN", "starting_structure": "a measured one from the Crystallography Open Database"}, "ground_state": {"method": "r²SCAN", "program": "our DFT code", "energy_above_hull_meV_per_atom": 1, "magnetic_order": "none"}, "notes_on_the_results": {"notes": ["By its imaginary polar vibration the perfect crystal would distort at 0 K, and these numbers are for the undistorted form.", "Charges from +2 to −2 were calculated, in a supercell of 90 atoms whose images lie 10.1 Å apart. There, at one mean-value k-point, away from Γ, VASP relaxed 32 defect structures with PBEsol, and then, with r²SCAN, the best at each charge that the defect held. A relaxation stops, often at its first step in the second functional, once it is predicted to gain under 4 meV more in the first or 8 meV in the second, and that gain is counted. One that runs out of steps may have up to 50 meV left. The size correction (after Kumagai and Oba) uses a static permittivity taken as 4.8 to 11.6 by axis. In our DFT code's perturbation theory with r²SCAN a polar vibration is imaginary, at 26i cm⁻¹, so the crystal has no static permittivity of its own, and that vibration is taken as real and very soft. Of three sites it is on the one that is lowest at a charge of +2, by 0.02 and 0.06 eV in PBEsol. Its other charges were started only there, and on another site its levels may differ.", "Aligned by the mean electrostatic potential, HSE06's valence-band top lies 1.14 eV below r²SCAN's, and its conduction-band bottom 0.19 eV above r²SCAN's, whose gap is 8.24 eV with the supercell's settings. Unless it is said below, a deep level stays put while those edges move, so its depth changes by that edge's shift.", "The formation energies and levels are from single points in our DFT code with r²SCAN, at the same k-point, on the structures that VASP relaxed: the perfect cell's and the defect's at charges of +2, +1, 0, −1 and −2. The elements' energies are our DFT code's too, as the chemical potentials are. The structures, the spins, the orbitals that decide which states count and the relaxation that follows a capture are VASP's. So are r²SCAN's own gap and band edges above, and the energy by which the perfect crystal traps a carrier, which therefore compares only roughly with the energies here.", "At a charge of +2, it has 6 F at 1.74 to 1.80 Å, where Al had 6 F at 1.74 to 1.82 Å. At a charge of +1, with one unpaired electron and 90% of the atoms' spin on one V, it has 6 F at 1.76 to 1.88 Å, where Al had 6 F at 1.74 to 1.82 Å. At a charge of 0, with two unpaired electrons and 98% of the atoms' spin on one V, it has 6 F at 1.86 to 1.95 Å, where Al had 6 F at 1.74 to 1.82 Å. At a charge of −1, with three unpaired electrons and 98% of the atoms' spin on one V, it has 6 F at 2.02 to 2.06 Å, where Al had 6 F at 1.74 to 1.82 Å.", "These energies put the crystal 1 meV per atom above its competing phases of other formulas, which is within the functional's error, so it is taken as level with them, which narrows the chemical potentials' range or fixes them.", "At a charge of +1 the defect can capture an electron from the conduction-band bottom, which frees 5.72 eV. The energy that the atoms then give to phonons is too sensitive to the small forces that were left on the initial structure, so it isn't given, and nor is what follows from it. Any error in HSE06's gap passes into these energies. Transitions within V's own d or f shells weren't calculated.", "At a charge of +2, 0 and −2 at least one starting structure didn't settle, or rearranged the whole cell, and is left out. Where V has a partly filled d or f shell, its levels are less sure, since r²SCAN misplaces such a shell.", "With the Fermi level at the valence-band top, the formation energy is 20.30 eV at a charge of −2. By these runs that charge is never stable, and in a larger cell the defect may not keep it.", "F₂ is taken as no richer than at 1000 K and 1 bar, and all else is at 0 K. With the Fermi level less than 3.62 eV above the valence-band top, or less than 2.46 eV below the conduction-band bottom, its energy is below zero, so it would form until it had pushed the Fermi level back.", "By this method, the last hole at a charge of +2 is bound hardly more deeply, if at all, than one that traps itself in the perfect crystal, which gains 1.97 eV with its self-interaction avoided. So it may belong or pass to the host, and that charge may not be stable. Only the nearest neighbours are listed, so longer bonds may be left out. HSE06 often makes so wide a gap too narrow, by a few tenths of an eV or, in the widest, by over 2 eV, so levels may lie further from one edge or both than is given, and one just inside the true gap may be missed. The edges' error also passes into the formation energies of charged states, and of those with a shallow or localised carrier."]}, "run_times": {"this_property": ["Our DFT code, r²SCAN single point (30 atoms, 24 k-points): 17 s on 4 vCPUs (Intel Xeon).", "Our DFT code, HSE06 single point with band energies (30 atoms, 15 k-points, bands at 1 k-point): 96 s on 16 vCPUs (AMD EPYC).", "Our DFT code, r²SCAN single point with band energies (30 atoms, 63 k-points, bands at 4 k-points): 12 s on 16 vCPUs (AMD EPYC).", "Our DFT code, r²SCAN DFPT Γ-point phonons, permittivity and Born charges with their ground state (30 atoms, 24 k-points, further k-points of its own for the field's response): 72 s on 16 vCPUs (AMD EPYC).", "pydefect, finite-size charge corrections, 28 runs: 2 to 4 s each on 4 vCPUs, summing to 70 s.", "Our DFT code, r²SCAN single point, 6 runs (90 atoms, 1 k-point): from 23 s to 1.9 min (both of those: charged cell) on 4 vCPUs (Intel Xeon), summing to 6.2 min.", "Its runs, timed or not, include those on the perfect crystal, and any on an element, but not those behind its hull of competing phases."]}}